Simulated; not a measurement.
{"formula": "BaSrCaMoO6", "space_group": "F-43m", "property": "band gap", "method": {"name": "HSE06, without phonons or spin–orbit coupling, but for the values that name the coupling", "program": "dft", "known_error": "In our tests on 25 oxides of early transition metals to which it gave 2 to 4 eV, HSE06 missed the measured gap, mostly an edge of absorption, by 0.4 eV on average, and was usually too wide."}, "structure": {"cell": {"a": 8.322}, "sites": [["Ba", "4a", 0, 0, 0], ["Sr", "4b", 0.5, 0.5, 0.5], ["Ca", "4c", 0.25, 0.25, 0.25], ["Mo", "4d", 0.75, 0.75, 0.75], ["O", "24g", 0.5201, 0.25, 0.25]], "relaxed_in": "r²SCAN", "starting_structure": "a calculated one from the Materials Project"}, "values": {"band_gap_eV": 3.44, "gap_type": "indirect", "valence_top_at": "Γ", "conduction_bottom_at": "X", "least_direct_gap_eV": 3.5, "least_direct_gap_at": "X", "band_gap_with_spin_orbit_eV": 3.43}, "ground_state": {"method": "r²SCAN", "program": "dft", "energy_above_hull_meV_per_atom": 37, "band_gap_eV": 2.48, "magnetic_order": "none"}, "notes_on_the_results": {"notes": ["The gap with spin–orbit coupling is HSE06's, less the 0.01 eV that the coupling takes from the gap in r²SCAN on this structure."]}, "run_times": {"this_property": ["HSE06 single point (10 atoms, 4×4×4 k-mesh): 7 s on 16 vCPUs (AMD EPYC).", "r²SCAN+SOC single point with band energies (10 atoms, 4×4×4 k-mesh, with a search for the band edges over many further k-points): 15 s on 16 vCPUs (AMD EPYC).", "Together these used 5.9 vCPU-minutes.", "Of these, the runs added for a study of the band edges with spin–orbit coupling (methods run: r²SCAN+SOC) used 4.0 vCPU-minutes.", "A calculation may also rest on runs that weren't added for it."]}}